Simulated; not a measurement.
{"formula": "Sc2O3", "space_group": "Ia-3", "property": "lattice thermal conductivity", "of": {"temperature_K": 300}, "method": {"name": "the phonons' Boltzmann equation with three-phonon, four-phonon and isotope scattering, and wave-like tunnelling between branches, on forces from r²SCAN", "program": "Our DFT code, phono3py 4.13 and FourPhonon 1.3, with our own scripts for the force constants", "known_error": "In our test of r²SCAN near 300 K on 44 crystals that are bonded in three dimensions, it lay typically 13% above single crystals' measured values and 50% above polycrystals', and one in ten was off by a factor of 2."}, "notes": ["The conductivity is a mean over directions, for the perfect lattice as it is at 0 K, whether or not that survives to this temperature.", "The force constants were fitted to the forces in 36 randomly displaced supercells, with Born charges found by perturbation theory in our DFT code with r²SCAN.", "The strongest bonds set the cubic forces' share, which says little of a loosely held atom.", "The carriers' medians are weighted by the heat that each mode carries, and that of the free path needn't be the product of the other two. These medians follow whichever modes still carry the heat, so more scattering can raise them.", "Branches are counted from the lowest at each wavevector.", "The phonons' mesh has 125 wavevectors, and a listed mode's share of the heat is that of all its equivalent wavevectors together. The modes nearest Γ also stand for the longer waves that the mesh misses, so their shares, and those of the lowest frequencies, depend on the mesh.", "Tunnelling between branches is in the conductivity, and is left out of the shares of the heat and of the medians. Tunnelling isn't calculated again for any figure in grains, with one isotope or without four-phonon scattering.", "The grains' walls are taken to scatter every phonon.", "Wavevectors q are in the reciprocal axes of the conventional cell.", "The remaining notes are on the crystal's structure and ground state.", "The gap in r²SCAN is typically 20 to 30% too narrow, by our tests."], "caution": "The crystal's structure or ground state is in some doubt; see the notes after the results.", "structure": {"cell": {"a": 9.836}, "sites": [["Sc", "8a", 0, 0, 0], ["Sc", "24d", 0.2859, 0, 0.25], ["O", "48e", 0.0955, 0.1415, 0.6311]], "relaxed_in": "r²SCAN", "starting_structure": "a measured one from the Crystallography Open Database"}, "values": {"conductivity_W_per_m_K": 14, "isotopically_pure_conductivity_W_per_m_K": 14, "conductivity_in_100_nm_grains_W_per_m_K": 8.2, "lattice_thermal_diffusivity_mm2_per_s": 5.4, "isochoric_heat_capacity_MJ_per_m3_K": 2.63, "heat_carriers": {"median_free_path_nm": 75, "median_speed_km_per_s": 4.4, "median_lifetime_ps": 14, "percent_of_heat_capacity_that_carries_half_the_heat": 0.68}, "frequency_below_which_heat_is_carried_cm-1": {"50%": 82, "90%": 210}, "percent_of_heat_by_frequency_cm-1": {"0 to 50": 26, "50 to 100": 34, "100 to 150": 20, "150 to 200": 9, "200 to 250": 5, "250 to 300": 3, "over 300": 3}, "percent_of_heat_by_branch": {"1": 34, "2": 20, "3": 20, "4": 3, "5": 1, "6": 1, "7 to 120": 21}, "modes_that_carry_the_most_heat": [{"branch": 1, "at": "q = (1/5, 1/5, 0)", "equivalent_wavevectors": 12, "frequency_cm-1": 43, "speed_km_per_s": 4.4, "lifetime_ps": 82, "percent_of_heat": 18.7}, {"branch": 3, "at": "q = (1/5, 1/5, 0)", "equivalent_wavevectors": 12, "frequency_cm-1": 84, "speed_km_per_s": 8.5, "lifetime_ps": 16, "percent_of_heat": 13.1}, {"branch": 2, "at": "q = (1/5, 1/5, 0)", "equivalent_wavevectors": 12, "frequency_cm-1": 47, "speed_km_per_s": 4.9, "lifetime_ps": 28, "percent_of_heat": 7.6}, {"branch": 1, "at": "q = (2/5, 1/5, 1/5)", "equivalent_wavevectors": 24, "frequency_cm-1": 76, "speed_km_per_s": 4.5, "lifetime_ps": 18, "percent_of_heat": 6.3}, {"branch": 2, "at": "q = (2/5, 1/5, 1/5)", "equivalent_wavevectors": 24, "frequency_cm-1": 76, "speed_km_per_s": 4.3, "lifetime_ps": 14, "percent_of_heat": 4.4}, {"branch": 3, "at": "q = (2/5, 0, 0)", "equivalent_wavevectors": 6, "frequency_cm-1": 116, "speed_km_per_s": 8.3, "lifetime_ps": 11, "percent_of_heat": 3.7}, {"branch": 1, "at": "q = (2/5, 2/5, 0)", "equivalent_wavevectors": 12, "frequency_cm-1": 85, "speed_km_per_s": 4.1, "lifetime_ps": 21, "percent_of_heat": 2.9}, {"branch": 1, "at": "q = (2/5, 0, 0)", "equivalent_wavevectors": 6, "frequency_cm-1": 65, "speed_km_per_s": 4.7, "lifetime_ps": 15, "percent_of_heat": 1.6}], "heat_capacity_weighted_anharmonic_linewidth_percent_of_frequency": 1.2, "cubic_forces_at_classical_thermal_displacements_percent_of_harmonic": 13, "four_phonon_percent_of_heat_carrying_phonons_scattering": 2, "tunnelling_percent_of_conductivity": 8}, "measured": ["The measured thermal conductivity of the lattice is 16.5 W/(m K), on a single crystal (quoted by Sanghera et al., Materials, 2012).", "Defects scatter too, so a real sample's value tends to lie below a perfect crystal's.", "Measured: thermal conductivity 16.5 W/(m K) (undoped).", "Measured: thermal conductivity 17 W/(m K) (polycrystal, 300 K)."], "ground_state": {"method": "r²SCAN", "program": "our DFT code", "energy_above_hull_meV_per_atom": 0, "magnetic_order": "none"}, "notes_on_the_results": {"notes": ["The conductivity would be 2% higher without four-phonon scattering, and 1% higher in the relaxation-time approximation.", "Our own correction for the longest sound waves, which phono3py's mesh samples poorly, gives 18% of the conductivity.", "A separate calculation of its harmonic spectrum, by frozen waves, found no imaginary mode at its own wavevectors.", "The remaining notes are on the crystal's structure and ground state.", "Only estimates put some other structures of this formula higher, so one may still be lower. They rest partly on a stored DFT result in ABINIT's r²SCAN, shifted by a fit to the scale of our DFT code's r²SCAN, and partly on a structure that a learned potential relaxed, and DFT didn't."]}, "run_times": {"this_property": ["Drawing of randomly displaced supercells: 4 s on 4 vCPUs (Intel Xeon).", "Our DFT code, r²SCAN single point, 40 runs: from 13 s (120 atoms, 2 k-points) to 3.0 min (200 atoms, 4 k-points) on 16 vCPUs, summing to 37 min.", "Our DFT code, r²SCAN DFPT permittivity and Born charges with their ground state (40 atoms, 3×3×3 k-mesh): 2.2 min on 16 vCPUs (Intel Xeon).", "phono3py and FourPhonon, phonon Boltzmann transport with three-phonon scattering and randomly sampled four-phonon processes, after a fit of force constants to given forces (40 atoms, 125 three-phonon q-points): 3.3 min on 16 vCPUs (Intel Xeon).", "Together these used 11 vCPU-hours."]}}